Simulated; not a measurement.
{"material": "amorphous HfO₂ on monolayer MoTe₂", "family": "amorphous insulators on monolayer channels", "design": {"channel": "MoTe2", "host": "Hf", "guest": null, "share": 0.3, "nitrogen": 0}, "what": "one periodic stack of amorphous HfO₂ and monolayer MoTe₂, with two interfaces", "formula": "Hf45Mo12H8O94Te24", "method": "A stack is periodic, with one perfect trigonal prismatic sheet of 12 formula units between the two faces of a film of the insulator. The film was melted and quenched alone by the learned potential PET-MAD, with every mass set to 25 u, and four hydrogens on each face, which extra anions balance (two H₂O in an oxide). Restraints kept it within 21 Å, the anions apart, and each hydrogen on an anion near its face. That potential, with D3's dispersion, laid the sheet on the film and set the stack's height. Then r²SCAN+rVV10 relaxed its atoms for up to about eight steps at Γ, and r²SCAN at one other k-point lined up the sheet and the film's middle by the potentials at their atoms. The insulator's edges are medians over 6 cells of the glass alone, which PET-MAD quenched and r²SCAN relaxed. They are from PBE0 with 1/ε∞ of exact exchange, in one snapshot of PET-MAD's zero-point and 300 K vibrations. The sheet is cut from the 2H crystal, as r²SCAN+rVV10 relaxes that. Its edges are the free sheet's in HSE06, each moved as spin–orbit coupling moves r²SCAN's. The code is our DFT code, but for the crystal, the spin–orbit shifts and the glass's ε∞, which are VASP's.", "check_against_measurements": {"summary": "This method failed its check, against 20 barriers for holes by photoemission on MoS₂ and WS₂ of one or more layers. A change of insulator was 1.31 eV off (root mean square), where 0.5 was allowed and predicting no change gives 1.28. The values were 1.0 eV off, and the worst, one each of TiO₂ and ZnO, 2.5 eV. Three changes of channel on silica were 0.95 eV off, against 0.57. Six conduction edges by internal photoemission were from 0.4 eV too low to 1.4 eV too high. These figures are from before hydrogen was tethered to the anions in the melt. The channel's gap, which the barrier for electrons subtracts, is unchecked, as are the density, the permittivity and the bonds.", "properties": {}}, "caveats": ["The barriers rest on the dipoles of the film's faces, which the potential and the assumed amount of hydrogen set, and the standard errors leave that out. The potential feels no long-range field, and nothing keeps a film unpolarised. So a stack's barriers are for the film's middle, between faces whose own can differ by 2 eV. An insulator that is grown on a sheet may meet it quite differently, and its screening of the sheet's gap isn't included.", "A stack has a gap if r²SCAN gives it over 0.3 eV at its one k-point. The others are averaged in, and the mean is unsound if they are the majority.", "By our own rule, a cell is partly crystallised if its cations' strongest Bragg peak is over half a perfect crystal's. Glassy ones have 0.15 to 0.4 of it, and some lie between.", "The hybrid's gaps of these glasses can miss those of real films by about 2 eV either way. Silica's is 9.9 eV against a measured 8.9 (Afanas'ev and Stesmans, 2000).", "The quick quench leaves defects in some films, such as molecules of water, or silicon with under four anions."], "this_stack": {"electron_barrier_ev": 1.698, "hole_barrier_ev": 3.162, "r2scan_gap_at_one_k_point_ev": 1.517}, "mean_of_all_stacks": {"electron_barrier_ev": 1.716, "hole_barrier_ev": 3.143, "percent_with_a_gap": 100.0}, "partly_crystallised": false, "strongest_bragg_peak_of_the_cations": 0.212, "closest_pair_across_without_hydrogen": {"atoms": "Te–O", "angstrom": 3.1}, "hydrogens_on_no_anion": 0, "quench_ps": 13.8, "structure_from_learned_potential": {"lattice_angstrom": [[12.271, 0.0, 0.0], [-6.135, 10.627, 0.0], [0.0, 0.0, 23.558]], "sites_fractional": [["Mo", 0.1647, 0.6608, 0.0745], ["Te", 0.8309, 0.3289, 0.0007], ["Te", 0.8291, 0.3265, 0.1498], ["Mo", 0.3309, 0.9942, 0.0744], ["Te", 0.9983, 0.6605, 0.9969], ["Te", 0.9987, 0.6652, 0.1488], ["Mo", 0.1643, 0.1613, 0.0736], ["Te", 0.8293, 0.8271, 0.9973], ["Te", 0.8328, 0.8287, 0.1503], ["Mo", 0.3299, 0.494, 0.0755], ["Te", 0.9977, 0.1612, 0.9976], ["Te", 0.9985, 0.1611, 0.1508], ["Mo", 0.4982, 0.827, 0.0765], ["Te", 0.1642, 0.4939, 0.9986], ["Te", 0.1628, 0.4942, 0.1516], ["Mo", 0.4977, 0.3291, 0.0746], ["Te", 0.1657, 0.9949, 0.9971], ["Te", 0.1636, 0.9946, 0.1496], ["Mo", 0.6645, 0.6611, 0.0754], ["Te", 0.3311, 0.3291, 0.9981], ["Te", 0.3298, 0.3264, 0.1506], ["Mo", 0.8322, 0.9948, 0.0745], ["Te", 0.4969, 0.66, 1.0], ["Te", 0.4973, 0.6595, 0.1523], ["Mo", 0.6625, 0.1603, 0.0749], ["Te", 0.3335, 0.8269, 0.9994], ["Te", 0.3304, 0.8277, 0.1513], ["Mo", 0.8306, 0.4965, 0.0747], ["Te", 0.4968, 0.1613, 0.9983], ["Te", 0.4968, 0.1614, 0.1506], ["Mo", 0.998, 0.8292, 0.0727], ["Te", 0.6643, 0.4957, 0.9984], ["Te", 0.664, 0.4942, 0.1517], ["Mo", 0.9981, 0.3272, 0.0749], ["Te", 0.6642, 0.9943, 0.9999], ["Te", 0.666, 0.9955, 0.1513], ["O", 0.8168, 0.9603, 0.8493], ["O", 0.111, 0.6835, 0.4523], ["O", 0.3661, 0.8284, 0.5328], ["O", 0.7995, 0.4396, 0.8846], ["O", 0.58, 0.039, 0.4002], ["O", 0.2513, 0.9714, 0.7826], ["O", 0.3631, 0.7612, 0.3983], ["O", 0.1593, 0.0039, 0.6203], ["O", 0.6313, 0.9041, 0.7095], ["O", 0.9106, 0.7274, 0.8388], ["O", 0.8353, 0.5474, 0.4634], ["Hf", 0.5286, 0.5746, 0.7519], ["O", 0.6738, 0.2643, 0.4216], ["O", 0.3745, 0.1675, 0.5526], ["Hf", 0.061, 0.928, 0.5414], ["O", 0.6403, 0.3431, 0.6185], ["Hf", 0.5244, 0.5349, 0.4855], ["O", 0.5984, 0.7932, 0.349], ["Hf", 0.2228, 0.3392, 0.681], ["Hf", 0.7677, 0.9047, 0.5084], ["O", 0.0941, 0.7718, 0.7138], ["Hf", 0.5667, 0.5008, 0.6246], ["Hf", 0.1009, 0.5081, 0.7876], ["Hf", 0.64, 0.3179, 0.7063], ["O", 0.3806, 0.3394, 0.6338], ["O", 0.6293, 0.5011, 0.5411], ["Hf", 0.8528, 0.185, 0.6976], ["O", 0.5722, 0.8519, 0.4964], ["O", 0.6686, 0.832, 0.5872], ["O", 0.991, 0.7346, 0.5515], ["O", 0.1439, 0.0732, 0.484], ["O", 0.4257, 0.7963, 0.6378], ["Hf", 0.538, 0.9821, 0.6689], ["Hf", 0.1735, 0.7359, 0.5324], ["Hf", 0.8984, 0.875, 0.8123], ["Hf", 0.4944, 0.1512, 0.383], ["Hf", 0.5541, 0.8693, 0.4108], ["O", 0.8153, 0.0903, 0.5246], ["Hf", 0.3428, 0.1571, 0.6397], ["O", 0.4496, 0.0587, 0.6176], ["O", 0.4891, 0.9257, 0.8024], ["Hf", 0.0671, 0.2867, 0.3985], ["O", 0.4656, 0.5747, 0.5696], ["Hf", 0.3603, 0.7415, 0.8394], ["Hf", 0.0441, 0.4977, 0.3226], ["O", 0.5452, 0.8162, 0.8798], ["O", 0.3577, 0.2148, 0.3893], ["O", 0.5567, 0.4136, 0.4394], ["O", 0.0087, 0.5946, 0.8107], ["Hf", 0.9721, 0.4799, 0.46], ["O", 0.3675, 0.9786, 0.3412], ["O", 0.0087, 0.9963, 0.7533], ["O", 0.3499, 0.4552, 0.7374], ["O", 0.1669, 0.6847, 0.6139], ["O", 0.5698, 0.3135, 0.3383], ["Hf", 0.4769, 0.7496, 0.5645], ["O", 0.2117, 0.1664, 0.7096], ["O", 0.1029, 0.2947, 0.5013], ["Hf", 0.9869, 0.1795, 0.5603], ["Hf", 0.3142, 0.5664, 0.3957], ["O", 0.83, 0.595, 0.7332], ["O", 0.8219, 0.1784, 0.8938], ["Hf", 0.9258, 0.6852, 0.6696], ["Hf", 0.4229, 0.0261, 0.535], ["O", 0.116, 0.2011, 0.6185], ["O", 0.796, 0.1015, 0.7749], ["Hf", 0.0506, 0.4853, 0.6221], ["Hf", 0.7341, 0.8359, 0.6694], ["Hf", 0.2442, 0.7549, 0.6905], ["Hf", 0.7223, 0.4407, 0.3957], ["O", 0.8069, 0.3202, 0.6784], ["O", 0.9104, 0.2878, 0.4427], ["O", 0.2365, 0.5554, 0.8432], ["O", 0.9154, 0.8801, 0.4798], ["O", 0.1381, 0.9097, 0.3942], ["Hf", 0.1838, 0.0999, 0.7979], ["O", 0.7493, 0.9838, 0.4321], ["Hf", 0.7693, 0.286, 0.8499], ["O", 0.8426, 0.399, 0.5321], ["O", 0.1333, 0.6924, 0.3248], ["Hf", 0.25, 0.4498, 0.5341], ["O", 0.2451, 0.7149, 0.7723], ["Hf", 0.8158, 0.5473, 0.815], ["O", 0.0216, 0.3267, 0.3259], ["O", 0.2589, 0.3795, 0.3899], ["Hf", 0.1231, 0.7994, 0.8153], ["Hf", 0.442, 0.0628, 0.7774], ["Hf", 0.6928, 0.7135, 0.3773], ["O", 0.9506, 0.3387, 0.8138], ["O", 0.448, 0.1917, 0.7114], ["O", 0.8668, 0.8301, 0.3599], ["O", 0.9043, 0.4741, 0.377], ["O", 0.5797, 0.6516, 0.6739], ["O", 0.081, 0.9424, 0.8458], ["O", 0.4948, 0.7056, 0.7889], ["O", 0.5748, 0.1603, 0.849], ["O", 0.7291, 0.3642, 0.7817], ["O", 0.1251, 0.4906, 0.413], ["O", 0.211, 0.4532, 0.6167], ["O", 0.2434, 0.8016, 0.8703], ["O", 0.6722, 0.7157, 0.4639], ["Hf", 0.3212, 0.2004, 0.4753], ["Hf", 0.2135, 0.8042, 0.3851], ["O", 0.6228, 0.1365, 0.5257], ["O", 0.107, 0.5236, 0.5331], ["O", 0.9368, 0.2904, 0.604], ["O", 0.583, 0.453, 0.7078], ["O", 0.7047, 0.1012, 0.6318], ["Hf", 0.6411, 0.8935, 0.7969], ["Hf", 0.8179, 0.5556, 0.5504], ["O", 0.0314, 0.1165, 0.3856], ["O", 0.0442, 0.2824, 0.7127], ["Hf", 0.0358, 0.0357, 0.6674], ["O", 0.9447, 0.9935, 0.5708], ["O", 0.2221, 0.9172, 0.527], ["O", 0.373, 0.9314, 0.7091], ["O", 0.7622, 0.6235, 0.62], ["O", 0.9499, 0.4839, 0.2532], ["O", 0.6046, 0.1287, 0.7279], ["O", 0.4823, 0.5632, 0.3984], ["Hf", 0.7405, 0.2618, 0.5909], ["O", 0.1195, 0.5412, 0.7014], ["O", 0.921, 0.5422, 0.6208], ["O", 0.741, 0.8002, 0.7606], ["O", 0.8677, 0.0353, 0.6678], ["O", 0.6309, 0.5436, 0.8202], ["Hf", 0.928, 0.1601, 0.8374], ["O", 0.3733, 0.1864, 0.8223], ["O", 0.4089, 0.4236, 0.2827], ["O", 0.3586, 0.5988, 0.4849], ["O", 0.4105, 0.0939, 0.458], ["O", 0.2531, 0.561, 0.3116], ["O", 0.1016, 0.1844, 0.8373], ["O", 0.3512, 0.3711, 0.5033], ["Hf", 0.0076, 0.953, 0.4057], ["O", 0.6721, 0.5515, 0.3494], ["Hf", 0.7345, 0.1441, 0.4569], ["Hf", 0.4574, 0.3953, 0.3582], ["O", 0.9072, 0.8429, 0.6649], ["H", 0.9291, 0.5485, 0.246], ["H", 0.3955, 0.9562, 0.3072], ["H", 0.291, 0.642, 0.2933], ["H", 0.3432, 0.443, 0.2755], ["H", 0.4319, 0.2729, 0.8307], ["H", 0.6142, 0.5629, 0.8578], ["H", 0.5733, 0.8785, 0.9098], ["H", 0.5327, 0.1394, 0.8855]]}, "structure_after_r2scan": {"lattice_angstrom": [[12.271, 0.0, 0.0], [-6.135, 10.627, 0.0], [0.0, 0.0, 23.558]], "sites_fractional": [["Mo", 0.1103, 0.625, 0.0805], ["Te", 0.7724, 0.2925, 0.0055], ["Te", 0.7751, 0.2933, 0.1565], ["Mo", 0.2748, 0.958, 0.0808], ["Te", 0.9448, 0.6284, 0.0037], ["Te", 0.9432, 0.6307, 0.154], ["Mo", 0.1115, 0.1257, 0.0799], ["Te", 0.776, 0.7938, 0.003], ["Te", 0.7765, 0.7928, 0.1564], ["Mo", 0.2753, 0.4587, 0.0792], ["Te", 0.9448, 0.1255, 0.0043], ["Te", 0.9445, 0.127, 0.1565], ["Mo", 0.4437, 0.7926, 0.0818], ["Te", 0.1079, 0.4585, 0.0027], ["Te", 0.1102, 0.4579, 0.1561], ["Mo", 0.4438, 0.2945, 0.08], ["Te", 0.1118, 0.9604, 0.0026], ["Te", 0.1093, 0.9599, 0.1571], ["Mo", 0.6097, 0.6257, 0.0798], ["Te", 0.2769, 0.2927, 0.0029], ["Te", 0.2761, 0.2929, 0.1559], ["Mo", 0.7773, 0.9598, 0.0805], ["Te", 0.4425, 0.6268, 0.0039], ["Te", 0.4425, 0.6241, 0.1566], ["Mo", 0.6074, 0.1256, 0.0815], ["Te", 0.2779, 0.7918, 0.0051], ["Te", 0.2758, 0.7915, 0.1577], ["Mo", 0.7748, 0.4611, 0.0797], ["Te", 0.4414, 0.1246, 0.0046], ["Te", 0.4409, 0.1265, 0.1572], ["Mo", 0.9442, 0.7969, 0.0791], ["Te", 0.6094, 0.4602, 0.0027], ["Te", 0.6098, 0.4603, 0.157], ["Mo", 0.9423, 0.2926, 0.0798], ["Te", 0.6097, 0.961, 0.0065], ["Te", 0.6111, 0.9603, 0.1578], ["O", 0.8288, 0.9726, 0.8485], ["O", 0.1263, 0.6901, 0.4502], ["O", 0.3838, 0.8399, 0.5312], ["O", 0.8213, 0.4628, 0.8847], ["O", 0.5888, 0.0436, 0.4008], ["O", 0.2653, 0.9863, 0.7788], ["O", 0.3745, 0.765, 0.397], ["O", 0.1781, 0.0151, 0.6188], ["O", 0.6495, 0.9193, 0.7079], ["O", 0.929, 0.7406, 0.8222], ["O", 0.8475, 0.5535, 0.4619], ["Hf", 0.5443, 0.5889, 0.7496], ["O", 0.6866, 0.27, 0.4201], ["O", 0.3885, 0.177, 0.5514], ["Hf", 0.0778, 0.937, 0.5396], ["O", 0.6592, 0.3597, 0.6173], ["Hf", 0.5357, 0.5423, 0.4828], ["O", 0.6106, 0.8001, 0.3474], ["Hf", 0.2394, 0.351, 0.68], ["Hf", 0.7805, 0.9115, 0.506], ["O", 0.1052, 0.7795, 0.7116], ["Hf", 0.5809, 0.5144, 0.6222], ["Hf", 0.1131, 0.514, 0.7849], ["Hf", 0.6638, 0.3422, 0.7072], ["O", 0.3963, 0.3513, 0.6316], ["O", 0.6441, 0.5144, 0.5388], ["Hf", 0.87, 0.1981, 0.6971], ["O", 0.5848, 0.854, 0.4944], ["O", 0.6852, 0.8433, 0.5857], ["O", 0.0065, 0.7432, 0.548], ["O", 0.1614, 0.0783, 0.4807], ["O", 0.4423, 0.8109, 0.6373], ["Hf", 0.5545, 0.9977, 0.67], ["Hf", 0.1907, 0.7459, 0.5299], ["Hf", 0.9162, 0.8932, 0.8104], ["Hf", 0.5061, 0.1557, 0.3809], ["Hf", 0.5655, 0.8749, 0.4091], ["O", 0.8295, 0.0962, 0.5231], ["Hf", 0.3621, 0.1707, 0.6393], ["O", 0.4716, 0.076, 0.6164], ["O", 0.5048, 0.9396, 0.7993], ["Hf", 0.0791, 0.2907, 0.3986], ["O", 0.4813, 0.5867, 0.5678], ["Hf", 0.3721, 0.7519, 0.8367], ["Hf", 0.0529, 0.4984, 0.3201], ["O", 0.5554, 0.8237, 0.8771], ["O", 0.3711, 0.2201, 0.387], ["O", 0.5658, 0.4165, 0.4386], ["O", 0.0247, 0.6043, 0.8072], ["Hf", 0.9864, 0.4863, 0.4586], ["O", 0.3797, 0.9837, 0.3393], ["O", 0.0265, 0.0102, 0.7515], ["O", 0.3651, 0.4697, 0.7354], ["O", 0.185, 0.6949, 0.611], ["O", 0.5835, 0.3185, 0.3366], ["Hf", 0.4945, 0.761, 0.5651], ["O", 0.2288, 0.1791, 0.7081], ["O", 0.113, 0.2978, 0.5017], ["Hf", 0.9975, 0.1851, 0.5617], ["Hf", 0.3258, 0.5701, 0.3926], ["O", 0.8339, 0.5642, 0.7256], ["O", 0.8379, 0.1914, 0.8957], ["Hf", 0.9343, 0.6862, 0.6695], ["Hf", 0.4389, 0.0376, 0.5345], ["O", 0.1298, 0.2119, 0.6189], ["O", 0.8127, 0.1118, 0.7731], ["Hf", 0.0685, 0.4964, 0.6204], ["Hf", 0.7515, 0.8514, 0.6687], ["Hf", 0.2603, 0.7684, 0.6879], ["Hf", 0.7356, 0.4458, 0.3947], ["O", 0.8221, 0.332, 0.6784], ["O", 0.9233, 0.2941, 0.4419], ["O", 0.2487, 0.5659, 0.8402], ["O", 0.9302, 0.8894, 0.4787], ["O", 0.1483, 0.9105, 0.3908], ["Hf", 0.1998, 0.1133, 0.7979], ["O", 0.7606, 0.9909, 0.4308], ["Hf", 0.7799, 0.2989, 0.857], ["O", 0.8569, 0.4068, 0.5308], ["O", 0.1433, 0.6936, 0.3226], ["Hf", 0.2613, 0.4556, 0.532], ["O", 0.2611, 0.7265, 0.7686], ["Hf", 0.8331, 0.5545, 0.8123], ["O", 0.0341, 0.3296, 0.326], ["O", 0.2704, 0.3835, 0.3913], ["Hf", 0.138, 0.8122, 0.81], ["Hf", 0.4583, 0.0788, 0.7768], ["Hf", 0.7042, 0.7189, 0.3743], ["O", 0.9577, 0.3492, 0.8136], ["O", 0.4686, 0.211, 0.7107], ["O", 0.8788, 0.8366, 0.3593], ["O", 0.9169, 0.4788, 0.3765], ["O", 0.5967, 0.667, 0.6717], ["O", 0.0953, 0.9542, 0.8445], ["O", 0.5097, 0.7195, 0.7848], ["O", 0.586, 0.1667, 0.854], ["O", 0.7301, 0.3636, 0.7871], ["O", 0.1377, 0.4957, 0.4112], ["O", 0.2273, 0.4638, 0.6148], ["O", 0.2579, 0.8145, 0.8658], ["O", 0.6865, 0.7222, 0.4604], ["Hf", 0.3381, 0.2105, 0.4733], ["Hf", 0.2262, 0.8062, 0.382], ["O", 0.6388, 0.1457, 0.5251], ["O", 0.1219, 0.5312, 0.5308], ["O", 0.9506, 0.3006, 0.6037], ["O", 0.5955, 0.4683, 0.7053], ["O", 0.7207, 0.1127, 0.6312], ["Hf", 0.6556, 0.9053, 0.7961], ["Hf", 0.8311, 0.5637, 0.5486], ["O", 0.0441, 0.1212, 0.3848], ["O", 0.0622, 0.3024, 0.7131], ["Hf", 0.0535, 0.0435, 0.6658], ["O", 0.9635, 0.0018, 0.5712], ["O", 0.239, 0.9265, 0.5264], ["O", 0.3853, 0.9462, 0.707], ["O", 0.7779, 0.6341, 0.6184], ["O", 0.9402, 0.4694, 0.2559], ["O", 0.6194, 0.1429, 0.7272], ["O", 0.4955, 0.5683, 0.3953], ["Hf", 0.7545, 0.2729, 0.5909], ["O", 0.1347, 0.5542, 0.6989], ["O", 0.939, 0.5541, 0.6179], ["O", 0.7578, 0.815, 0.7585], ["O", 0.8883, 0.0509, 0.6654], ["O", 0.6525, 0.5616, 0.8165], ["Hf", 0.9399, 0.1735, 0.8376], ["O", 0.3888, 0.1971, 0.8223], ["O", 0.4155, 0.4267, 0.2825], ["O", 0.3717, 0.6004, 0.4813], ["O", 0.428, 0.105, 0.4574], ["O", 0.263, 0.5619, 0.3086], ["O", 0.1118, 0.1933, 0.8364], ["O", 0.3646, 0.3782, 0.5031], ["Hf", 0.0218, 0.9583, 0.4043], ["O", 0.684, 0.5551, 0.3483], ["Hf", 0.7466, 0.151, 0.4559], ["Hf", 0.4723, 0.4005, 0.3555], ["O", 0.921, 0.8496, 0.6663], ["H", 0.8964, 0.5161, 0.2526], ["H", 0.3457, 0.9926, 0.3036], ["H", 0.3004, 0.6412, 0.2885], ["H", 0.3525, 0.4475, 0.2715], ["H", 0.4502, 0.2731, 0.8408], ["H", 0.6338, 0.5772, 0.8545], ["H", 0.5842, 0.878, 0.9102], ["H", 0.5493, 0.1158, 0.8876]]}, "definitions": "The barrier for holes is the channel's valence edge less the insulator's, and that for electrons is the insulator's conduction edge less the channel's. By our own rule, the glass's valence edge passes over one filled level for every 20 anions, which in oxides usually puts it 0.2 to 0.7 eV under the highest, and with nitrogen can put it further. Its conduction edge passes over up to as many empty levels that are spread over fewer than ten atoms.", "run_times": ["r²SCAN and HSE06 on the channel in our DFT code, 2 runs (3 to 12 atoms): 17 to 235 s each on 16 vCPUs (AMD EPYC, Intel Xeon).", "melt, quench and vibrations of the glass with PET-MAD, 6 runs (99 atoms): 858 to 1,550 s each on 4 vCPUs (AMD EPYC, Intel Xeon).", "r²SCAN relaxation of the glass in our DFT code, 6 runs (99 atoms): 121 to 575 s each on 16 vCPUs (AMD EPYC, Intel Xeon).", "levels of the glass in our DFT code, once with HSE06 and twice with dielectric-dependent PBE0, 6 runs (99 atoms): 457 to 883 s each on 16 vCPUs (AMD EPYC, Intel Xeon).", "melt and quench of the film with PET-MAD, 16 runs (147 atoms): 1,958 to 2,576 s each on 4 vCPUs (AMD EPYC).", "relaxation of the sheet on the film with PET-MAD and D3, 16 runs (183 atoms): 486 to 861 s each on 4 vCPUs (AMD EPYC).", "r²SCAN+rVV10 relaxation of the stack in our DFT code, 16 runs (183 atoms): 149 to 481 s each on 16 vCPUs (AMD EPYC, Intel Xeon)."]}